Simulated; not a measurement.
{"formula": "LiGeSe2", "space_group": "P-1", "property": "point defect", "of": {"defect": "Ge vacancy", "site": ["Ge", "2i", 0.0674, 0.616, 0.947]}, "method": {"name": "r²SCAN supercell at one k-point, searched from several starting structures in PBEsol, corrected for its size, and set against HSE06's band edges", "program": "VASP 6.6.1, with our DFT code for the band edges and the permittivity, and pydefect 0.10.1 for the correction"}, "notes": ["Two or more of the vacancy's holes can bond the anions around it in many ways, and the search began from few of those. In our tests on cations' vacancies a wider one lowered some states by over 1 eV, and changed the stable charges of 25 of 38, mostly by adding a positive one low in the gap. So at the charges that hold that many holes the energy may be too high, and a stable charge or a level may be missing or wrong.", "The remaining notes are on the crystal's structure and ground state.", "The gap in r²SCAN is typically 20 to 30% too narrow, by our tests."], "structure": {"cell": {"a": 6.873, "b": 8.739, "c": 10.722, "alpha": 74.21, "beta": 76.09, "gamma": 68.93}, "sites": [["Li", "1a", 0, 0, 0], ["Li", "1f", 0.5, 0, 0.5], ["Li", "2i", 0.0093, 0.3525, 0.6913], ["Li", "2i", 0.4697, 0.3136, 0.176], ["Ge", "2i", 0.0405, 0.0275, 0.2948], ["Ge", "2i", 0.0521, 0.742, 0.5962], ["Ge", "2i", 0.0674, 0.616, 0.947], ["Se", "2i", 0.231, 0.3289, 0.4197], ["Se", "2i", 0.2391, 0.1417, 0.0957], ["Se", "2i", 0.2438, 0.0181, 0.7482], ["Se", "2i", 0.2605, 0.6643, 0.0712], ["Se", "2i", 0.2735, 0.5305, 0.7441], ["Se", "2i", 0.2945, 0.7849, 0.3965]], "relaxed_in": "r²SCAN", "starting_structure": "a measured one from the Crystallography Open Database"}, "values": {"host_band_gap_eV": 2.06, "stable_charges": [2, 1, 0, -2], "further_charges_may_be_stable": true, "transition_levels": [{"charges": "+2/+1", "above_valence_band_eV": 0.36, "below_conduction_band_eV": 1.7}, {"charges": "+1/0", "above_valence_band_eV": 0.58, "below_conduction_band_eV": 1.48}, {"charges": "0/-2", "above_valence_band_eV": 1.25, "below_conduction_band_eV": 0.81}], "formation_energy_with_fermi_level_at_valence_band_top_eV": {"+2": 0.35, "+1": 0.71, "0": 1.29, "-1": 2.88, "-2": 3.78}, "formation_energy_with_fermi_level_in_mid_gap_eV": 1.29, "growth_for_these_energies": {"favours_the_defect": "most", "chemical_potentials_from_elements_at_0_K_eV": {"Ge": -0.05}, "in_equilibrium_with": ["solid GeSe₂ from the Materials Project", "solid Li₄GeSe₄ (structure by analogy)"]}, "opposite_growth": {"chemical_potentials_from_elements_at_0_K_eV": {"Ge": 0.0}, "in_equilibrium_with": ["elemental Ge"], "adds_to_formation_energy_eV": 0.05}, "unpaired_electrons": {"+2": 0, "+1": 1, "0": 0, "-2": 0}, "capture_of_a_carrier": {"charge_before": -1, "captures": "electron", "zero_phonon_line_eV": 1.16, "relaxation_energy_eV": 1.23, "mean_phonon_energy_meV": 17, "huang_rhys_factor": 73.2, "classical_barrier_to_nonradiative_capture_eV": 0.0, "emission_peak_if_radiative_eV": null, "emission_width_at_300_K_eV": null}}, "ground_state": {"method": "r²SCAN", "program": "our DFT code", "energy_above_hull_meV_per_atom": 0, "magnetic_order": "none"}, "notes_on_the_results": {"notes": ["Charges from +2 to −2 were calculated, in a supercell of 72 atoms whose images lie 11.8 Å apart. There, at one mean-value k-point, away from Γ, VASP relaxed 21 defect structures with PBEsol, and then, with r²SCAN, the best at each charge that the defect held. A relaxation stops, often at its first step in the second functional, once it is predicted to gain under 4 meV more in the first or 8 meV in the second, and that gain is counted. One that runs out of steps may have up to 50 meV left. The size correction (after Kumagai and Oba) uses a static permittivity of 11 to 22 by axis. Of three sites it is on the one that is lowest at a charge of 0, by 0.43 and 0.51 eV in PBEsol. Its other charges were started only there, and on another site its levels may differ.", "Aligned by the mean electrostatic potential, HSE06's valence-band top lies 0.30 eV below r²SCAN's, and its conduction-band bottom 0.20 eV above r²SCAN's, whose gap is 1.56 eV with the supercell's settings. Unless it is said below, a deep level stays put while those edges move, so its depth changes by that edge's shift.", "The level (0/−2) takes more than one electron at once (negative U), and there the charge −1 lies 0.35 eV higher.", "At a charge of 0, one Se atom nearby moves 2.2 Å, into the empty site, and then has 1 Se at 2.37 Å and 1 Ge at 2.38 Å. At a charge of +1, with one unpaired electron and 83% of the atoms' spin on two Se, one Se atom nearby moves 2.2 Å, into the empty site, and then has 1 Se at 2.37 Å and 1 Ge at 2.43 Å. At a charge of +2, one Se atom nearby moves 2.2 Å, into the empty site, and then has 2 Se at 2.39 to 2.44 Å and 1 Ge at 2.57 Å. At a charge of −2, its 3 nearest Se (at first 2.30 to 2.44 Å away) move by up to 0.5 Å outwards and 0.7 Å inwards, and its nearest Ge (at first 2.42 Å away) moves about 0.55 Å inwards, and one Ge and one Se have formed a bond of 2.35 Å.", "At a charge of −1 the defect can capture an electron from the conduction-band bottom, which frees 1.16 eV. The atoms then move, by 10.8 amu^½ Å in mass-weighted distance, and give 1.23 eV to phonons, which is more than that, so it gives off no light. Of that relaxation, 0.18 eV is the correction for the cell's size, mostly for the ions' polarisation beyond it. The motion and its forces are only those within the cell. By the forces that set off that motion, the phonons' mean energy is 17 meV, and so the Huang–Rhys factor is 73. The two states' parabolas cross 0.00 eV up, which is the classical barrier to capture without light. Any error in HSE06's gap passes into these energies. This capture is at the level (−1/−2), 0.90 eV above the valence-band top and 1.16 eV below the conduction-band bottom. That isn't among the levels above, since the state at a charge of −1 misses being stable by 0.35 eV where it comes nearest. In that state, with one unpaired electron and 86% of the atoms' spin on two Se, one Se atom nearby moves 1.5 Å towards the site, and then has 1 Ge at 2.32 Å. Stiff modes rule the phonons' mean energy, so the Huang–Rhys factor is a lower bound. In our tests in GaN, this method's emission peaks were 0.15 to 0.9 eV too low.", "With the Fermi level less than 0.17 eV below the conduction-band bottom its energy is below zero, so it would form until it had pushed the Fermi level back.", "By this method, the last hole at a charge of +2 is bound hardly more deeply, if at all, than one that traps itself in the perfect crystal, which gains 0.41 eV with its self-interaction avoided. So it may belong or pass to the host, and that charge may not be stable. The charge +1 is stable by only 0.11 eV, which is within this method's error, so it may not be stable at all. At a charge of +2 it has in effect become Se on Ge's site beside a vacancy of Se. No barrier to that change was calculated, so a plain vacancy may persist, with other levels. Only the nearest neighbours are listed, so longer bonds may be left out."], "on_the_method": {"known_error": "This sort of defect wasn't checked systematically, but donors' levels deeper than 0.1 eV were 0.4 eV from measured ones on average, and anion vacancies' 0.6 eV; formation energies were 0.5 eV off for Schottky and Frenkel pairs, nearly all in halides, and a like calculation of neutral oxygen vacancies was 0.8 eV off."}}, "run_times": {"this_property": ["Our DFT code, r²SCAN single point (24 atoms, 18 k-points): 18 s on 4 vCPUs (AMD EPYC).", "Our DFT code, HSE06 single point with band energies (24 atoms, 18 k-points, bands at 4 k-points): 3.5 min on 32 vCPUs (AMD EPYC).", "Our DFT code, r²SCAN single point with band energies (24 atoms, 48 k-points, bands at 4 k-points): 17 s on 16 vCPUs (AMD EPYC).", "Our DFT code, r²SCAN DFPT Γ-point phonons, permittivity and Born charges with their ground state (24 atoms, 30 k-points, further k-points of its own for the field's response): 5.2 min on 16 vCPUs (AMD EPYC).", "Our DFT code, r²SCAN DFPT Γ-point phonons with their ground state (24 atoms, 120 k-points): 8.8 min on 16 vCPUs (AMD EPYC).", "pydefect, finite-size charge corrections, 21 runs: 2 to 4 s each on 4 vCPUs, summing to 57 s.", "Its runs, timed or not, include those on the perfect crystal, and any on an element, but not those behind its hull of competing phases."]}}